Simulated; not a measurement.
{"defect": "a dangling bond on C, backed by three Si", "passivant": "As in place of the C", "place": "1.0 Å into the 4H-SiC from interface 2, the C face, (000-1), of 4H-SiC under SiO₂", "stack": "SiO₂ on the polar faces of 4H-SiC", "series": ["one dangling bond's passivants (at H185, a dangling bond on C, backed by three Si) in a stack of SiO₂ on the polar faces of 4H-SiC, by the passivant", "As in place of the C on the dangling bonds in a stack of SiO₂ on the polar faces of 4H-SiC"], "model": "The clean cell has 282 atoms and is 11.1 × 11.1 Å in the plane. It repeats 15 Å of 4H-SiC and 11 Å of amorphous SiO₂, with no vacuum. In the plane the 4H-SiC has r²SCAN's lattice constant (a = 3.078 Å). The film is one small, fully bonded network of about 2.2 g/cm³, which stands in for the glass. Interface 1 has 11 Si–O bonds to the film, with one C adatom on three Si. Interface 2 has eight C–Si and three C–O bonds to the film. The cell is one of 48 networks that were annealed by switching bonds under a model of springs, with eight H atoms on chosen sorts of site. The learned potential PET-MAD relaxed the lowest, and r²SCAN chose among eight for a low energy, a clean gap, a small field in the channel and a usual density. The cell was aged until 47 anneals and pushes with PET-MAD proposed nothing that r²SCAN put 0.01 eV lower. r²SCAN then relaxed its atoms and its period. A real interface has many local structures, and this is only one.", "method": "Plane-wave PAW DFT in our DFT code, with waves that fade out about a cutoff of 510 eV and end at 561, the one k-point (¼, ¼, ¼) and 0.01 eV of Gaussian smearing. The meta-GGA r²SCAN and the screened hybrid HSE06 each relaxed all the atoms, at a fixed lattice. The learned potential PET-MAD, which knows no charge, relaxed 12 starts of the bare defect and 17 with the passivant, and proposed their forms. Rough neutral single points, and then the relaxed states' orbitals, suggested which charges could be stable with the Fermi level between about -1.6 and 4.7 eV on HSE06's scale below. No charge past ±4 was tried, nor past ±2 in a cell that differs from the clean one only by an O atom or an added H. r²SCAN relaxed the likeliest forms, and any that were built by rule, with the charge +1, 0 or −1 when bare and +4, +3, +2, +1, 0 or −2 with the passivant. HSE06 relaxed the lowest of them, and further starts. Each charge's lowest state was then solved again with a free spin and a search for lower electronic states. A charge counts only if it stays at the defect, and its periodic images are removed by this study's own solution of Komsa and Pasquarello's model for layered dielectrics. The single points are only of the charges that HSE06 holds. So small a cell can't show a shallow level. A layer's band edges are calculated apart, in the same functional on a k-mesh, and lined up by the potential at its inner atoms. They are the bulk material's, and lack a thin layer's confinement, though a monolayer's are those of the lone sheet. A crystal's have r²SCAN's shift from spin–orbit coupling, which nothing else has, and a glass's lie in the tails of its bands. No energy has vibrations or temperature.", "known_errors": "Against 10 measured activation energies of H₂'s reaction with dangling bonds and of the H's loss, with zero-point terms, HSE06 was 0.35 eV off on average (16% of their size). That missed our marks, but beat predicting no change between like cases. The others' mean misses were: HISS 0.36 eV (17%), r²SCAN 0.39 eV (18%). At the Si and Ge of a channel, its barriers counted from H₂ in the gas were on average 0.33 eV too low (21%), and its energies to free an H atom 0.48 eV too high (18%). Some of the measured barriers count from H₂ dissolved in the oxide, which could move that first error by 0.1 eV (6%) either way. Those are all in Si, SiGe, SiC or SiO₂, and no other material's, passivant's or step's energy was checked. r²SCAN's anharmonic X–H stretches were on average 2.6% from 12 measured ones, some of them on free surfaces. That failed our check, as it did no better between like cases than predicting no change. Against 10 measured levels of dangling bonds at Si and SiC under SiO₂, HSE06 was 0.58 eV off on average (28% of the gap). That failed our check, as it did no better between like cases than predicting no change. On Si its +1/0 levels were on average 0.31 eV too low (28%), and its 0/−1 levels 0.13 eV too high (12%). On SiC those of a C adatom over a second-layer C, which may not be the measured centre, were 2.01 eV too high (62%). On the hollow site, which was tried afterwards, its +1/0 level was 0.43 eV too low (13%), and its 0/−1 level 0.92 eV too high (28%). Against 46 measured levels of main-group defects in bulk crystals, placed in the middle of such stacks' channels, HSE06 gave a value for 43, and was 0.13 eV off on average (7% of the gap). That missed our marks, but beat predicting no change between like cases. Against 24 measured levels of transition metals placed likewise, HSE06 was 0.18 eV off on average (13% of the gap). That passed our check. Against 9 measured levels in insulators, which are less surely assigned, HSE06 gave a value for 7, and was 0.54 eV off on average (8% of the insulator's calculated gap), mostly too low. That missed our marks, but beat predicting no change between like cases. Against 36 measured valence offsets at insulators, HSE06 was 0.73 eV off on average (36% of their size), mostly too low. That missed our marks, but beat predicting no change between like cases. HSE06's isotropic hyperfine couplings were a median of 22% from 9 measured ones. That missed our marks, but beat predicting no change between like cases. This stack's HSE06 barrier for holes from 4H-SiC into amorphous SiO₂, at its (0001) face, is 0.64 eV (23%) under the median of 4 laboratories' measurements, which span 1.1 eV. This stack's HSE06 barrier for electrons from the valence edge of 4H-SiC into amorphous SiO₂, at its (0001) face, is 0.72 eV (12%) under one laboratory's measurement. A 4×4 k-mesh moved r²SCAN's formation energies of seven defects by up to 0.03 eV (about 1%) in a stack on Si that is 12 Å wide, and a Si vacancy's by 0.18 eV (about 5%) in one of 11 Å. The search for forms had one round unless the method says two, and it can miss a lower one, above all in a glass. After one round, a harder search put some charge over 0.1 eV lower in r²SCAN in 18 of 70 random defects, by 0.55 eV on average (19% of those formation energies) and up to 1.3. After two, a third round did so in 8 of 50 others, by 0.47 eV on average (23% of those formation energies) and up to 1.0. A state with fewer than two unpaired electrons had our DFT code's light search for lower electronic states, and its standard one lowered none of 180 such states. In 139 defects, VASP's r²SCAN levels on the same structures differed by 0.02 eV on average (0.8% of the first layer's HSE06 gap). In 73 cases drawn at random, a wider search from another seed found a passivated form over 0.1 eV lower in r²SCAN for 21, by up to 3.44 eV (74% of its binding energy). In 69 cases, VASP's r²SCAN binding energy on the same structures differed by 0.03 eV on average (0.5%).", "notes": ["Bare: At a level outside the gap of 4H-SiC, one of the two charges would in time give its carrier to those bands. It stays at the defect here, since this thin cell's gap is wider or its own atoms hold it."], "conventions": "Edges, levels and orbitals count from each functional's own valence edge of 4H-SiC, where that layer comes nearest to the bare defect. A built-in field makes that edge vary with depth, which moves any energy that changes the charge. A binding energy is what it takes to remove the passivant, and a reaction energy is negative where passivation gives energy off. A solid element has its r²SCAN structure, with rVV10 for As, a dense k-mesh, and no spin unless it's Cr, Mn, Fe, Co or Ni. An energy at an edge or at mid-gap has the Fermi level there in 4H-SiC, and each defect in its lowest held charge. Atoms keep their numbers in the clean stack, added ones follow those, and z runs across the layers. Each near atom is at its periodic image nearest the defect, so a bond may cross the cell's edge. An IAO charge is an atom's charge in our DFT code's intrinsic atomic orbitals.", "band_edges_eV": {"HSE06": {"4H-SiC": {"valence": 0.0, "conduction": 3.13}, "amorphous SiO₂": {"valence": -2.36, "conduction": 5.11}}, "HISS": {"4H-SiC": {"valence": 0.0, "conduction": 3.67}, "amorphous SiO₂": {"valence": -2.67, "conduction": 5.87}}, "TASK": {"4H-SiC": {"valence": 0.0, "conduction": 2.96}, "amorphous SiO₂": {"valence": -2.12, "conduction": 6.38}}, "r²SCAN": {"4H-SiC": {"valence": 0.0, "conduction": 2.6}, "amorphous SiO₂": {"valence": -1.92, "conduction": 4.44}}, "G₀W₀ from HSE06, in the bulk crystal, on HSE06's scale, with no like correction to the defect's levels": {"known_error": "G₀W₀'s edges aren't shown to be better than the hybrids'. It has no vertex terms or vibrations, its gap of Si is 1.41 eV, or 26% over the 1.12 measured at room temperature, and a start from r²SCAN made seven crystals' gaps 6 to 15% narrower.", "4H-SiC": {"valence": -0.68, "conduction": 3.01}}}, "reaction_energy_at_mid-gap_eV": {"exchanging atoms with grey As and graphite": {"HSE06": -0.39, "HISS": -0.4, "r²SCAN": -0.24}}, "effect on the gap of 4H-SiC": {"bare, it has a deep level in the gap; with the passivant, it has a deep level in the gap": ["HSE06", "HISS"], "bare, it has a deep level in the gap; with the passivant, it is neutral across the gap": ["TASK", "r²SCAN"]}, "lowest_held_charges_as_the_Fermi_level_rises_through_that_gap": {"bare": {"HSE06": ["0", "−1"], "HISS": ["0", "−1"], "TASK": ["0", "−1"], "r²SCAN": ["0", "−1"]}, "passivated": {"HSE06": ["+1", "0"], "HISS": ["+1", "0"], "TASK": ["0"], "r²SCAN": ["0"]}}, "charge_transition_levels_eV": {"bare": {"+1/0": {"HSE06": -0.19, "HISS": -0.16, "TASK": -0.34}, "0/−1": {"HSE06": 1.77, "HISS": 2.2, "TASK": 1.34, "r²SCAN": 1.37}}, "passivated": {"+1/0": {"HSE06": 0.05, "HISS": 0.08, "TASK": -0.07, "r²SCAN": 0.0}}}, "agreement_of_the_functionals": {"all_give_the_reaction_with_the_elements_one_sign": true}, "bare_at_mid-gap_in_HSE06": [{"charge": "0", "net_spin_moment_mu_B": 1, "atoms": [{"atom": "C4", "bonds_angstrom": {"Si30": 1.839, "Si18": 1.84, "Si21": 1.845}, "bond_angles_degrees": [113.6, 115.2, 115.6], "iao_charge": -0.83, "iao_charge_in_the_clean_stack": -0.99}], "largest_move_of_a_host_atom_angstrom": {"within 5 Å": 0.15, "beyond": 0.01}, "hirshfeld_spins": {"C4": 0.6}, "hyperfine_couplings_MHz": [{"atom": "C4", "isotope": "C-13", "isotropic": 101.3, "principal_values": [36.4, 36.4, 231.0]}, {"atom": "Si21", "isotope": "Si-29", "isotropic": 32.5, "principal_values": [31.5, 31.8, 34.3]}, {"atom": "Si18", "isotope": "Si-29", "isotropic": 31.4, "principal_values": [30.0, 30.7, 33.3]}, {"atom": "Si30", "isotope": "Si-29", "isotropic": 31.4, "principal_values": [29.9, 30.9, 33.2]}], "localised_orbitals": [{"eV": 2.23, "spin": "down", "filling": 0.0, "share_on_the_near_atoms": 0.86, "largest_shares": {"C4": 0.56}}], "included_correction_for_periodic_images_eV": 0.0}], "passivated_in_HSE06": [{"charge": "+1", "net_spin_moment_mu_B": 1, "atoms": [{"atom": "As283", "bonds_angstrom": {"Si18": 2.284, "Si21": 2.297, "Si30": 2.342}, "bond_angles_degrees": [88.8, 91.0, 94.0], "iao_charge": -0.12}], "new_bonds_angstrom": {"Si18–As283": 2.28, "Si21–As283": 2.3, "Si30–As283": 2.34}, "largest_move_of_a_host_atom_angstrom": {"within 5 Å": 0.15, "beyond": 0.06}, "hirshfeld_spins": {"As283": 0.19, "C3": 0.14, "O256": 0.05, "C1": 0.05}, "hyperfine_couplings_MHz": [{"atom": "As283", "isotope": "As-75", "isotropic": -16.5, "principal_values": [-107.4, -105.5, 163.5]}, {"atom": "C3", "isotope": "C-13", "isotropic": 18.2, "principal_values": [-3.0, -1.8, 59.3]}, {"atom": "Si18", "isotope": "Si-29", "isotropic": 38.8, "principal_values": [21.4, 45.7, 49.3]}, {"atom": "O256", "isotope": "O-17", "isotropic": -8.7, "principal_values": [-26.1, -0.2, 0.1]}], "localised_orbitals": [{"eV": 0.11, "spin": "down", "filling": 0.0, "share_on_the_near_atoms": 0.67, "largest_shares": {"As283": 0.18, "C3": 0.14, "Si18": 0.05, "Si30": 0.05}}], "included_correction_for_periodic_images_eV": 0.07}, {"charge": "0", "net_spin_moment_mu_B": 0, "atoms": [{"atom": "As283", "bonds_angstrom": {"Si18": 2.259, "Si21": 2.274, "Si30": 2.275}, "bond_angles_degrees": [91.7, 92.6, 92.9], "iao_charge": -0.24}], "new_bonds_angstrom": {"Si18–As283": 2.26, "Si21–As283": 2.27, "Si30–As283": 2.27}, "largest_move_of_a_host_atom_angstrom": {"within 5 Å": 0.15, "beyond": 0.09}, "included_correction_for_periodic_images_eV": 0.0, "near_atoms_angstrom": {"As283": [0.0, 0.0, 0.0], "Si18": [-0.42, -1.78, 1.32], "Si21": [1.84, 0.6, 1.2], "Si30": [-1.37, 1.33, 1.24], "O282": [-1.82, 1.62, -1.8], "O273": [1.9, -1.01, -2.15], "O271": [-2.0, -2.22, -0.74], "O251": [0.63, 2.46, -1.78], "C14": [-2.12, -2.22, 0.69], "C8": [3.06, -0.64, 0.49], "C3": [0.82, -3.0, 0.61], "Si198": [-0.84, 2.81, -1.22], "C1": [-0.86, 3.01, 0.65], "C15": [-3.05, 0.81, 0.57], "C11": [2.17, 2.35, 0.63], "O256": [0.53, -3.2, -0.8], "Si209": [3.11, -0.3, -1.37]}}], "charges_tried_and_not_held_with_the_passivant": {"HSE06": {"+2": "a hole lay in the stack's own filled states, wholly or in part"}, "r²SCAN": {"+4": "a hole lay in the stack's own filled states, wholly or in part", "+3": "a hole lay in the stack's own filled states, wholly or in part", "+2": "a hole lay in the stack's own filled states, wholly or in part", "−2": "an electron lay in the stack's own empty states, wholly or in part"}}, "run_times": ["r²SCAN relaxation in our DFT code, 4 runs (281 to 282 atoms): 48 to 110 s each on 16 vCPUs (AMD EPYC).", "search of the defect's forms with the learned potential PET-MAD, 2 runs (281 atoms): 245 to 398 s each on 16 vCPUs (AMD EPYC).", "r²SCAN single point with a search for lower states in our DFT code, 4 runs (281 to 282 atoms): 83 to 288 s each on 16 vCPUs (AMD EPYC).", "r²SCAN rough single points on the proposed forms in our DFT code, 3 runs (281 atoms): 38 to 124 s each on 16 vCPUs (AMD EPYC, AMD EPYC 9755, Intel Xeon 6975P-C).", "HSE06 relaxation in our DFT code (282 atoms): 221 s on 16 vCPUs (AMD EPYC).", "HSE06 single point with a search for lower states in our DFT code, 4 runs (281 to 282 atoms): 29 to 37 s each on one H200.", "HSE06 relaxation in our DFT code, 3 runs (281 atoms): 14 to 25 s each on one H200.", "HISS single point with a search for lower states in our DFT code, 4 runs (281 to 282 atoms): 48 to 66 s each on one H200.", "TASK single point with a search for lower states in our DFT code, 4 runs (281 to 282 atoms): 84 to 507 s each on 16 vCPUs (AMD EPYC).", "r²SCAN relaxation in our DFT code, 20 runs (281 atoms): 11 to 29 s each on one H100.", "r²SCAN single point with a search for lower states in our DFT code, 2 runs (281 atoms): 14 to 23 s each on one H100.", "HSE06 relaxation in our DFT code, 3 runs (281 atoms): 15 to 34 s each on one H100.", "HSE06 single point with a search for lower states in our DFT code, 3 runs (281 atoms): 32 to 56 s each on one H100.", "HISS single point with a search for lower states in our DFT code, 2 runs (281 atoms): 55 to 61 s each on one H100.", "TASK single point with a search for lower states in our DFT code, 2 runs (281 atoms): 17 s each on one H100."]}